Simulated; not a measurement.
{"formula": "Na5InBr6", "space_group": "C2/m", "property": "Bader charges", "method": {"name": "r²SCAN+rVV10, with Bader's analysis of the density", "program": "our DFT code", "known_error": "In our tests on over 100 crystals, our DFT code's and VASP's mean charges of an element differed by 0.01 e in the median, and by about 0.3 e at most, in perchlorates, where our DFT code's match a calculation with all the electrons."}, "notes": ["A Bader charge is not an oxidation state: in a salt it's usually smaller, and in an alloy it also counts how the atoms share the space.", "Our own script averages the atoms' charges, and gives any maximum of the density on a bond between two like atoms of a non-metal or metalloid to those atoms.", "The remaining notes are on the crystal's structure and ground state.", "The gap of a halide in r²SCAN+rVV10 is typically 25 to 35% too narrow, by our tests."], "structure": {"cell": {"a": 7.413, "b": 12.821, "c": 7.378, "beta": 109.71}, "sites": [["Na", "2a", 0, 0, 0], ["Na", "4g", 0, 0.3385, 0], ["Na", "4h", 0, 0.1681, 0.5], ["In", "2d", 0, 0.5, 0.5], ["Br", "4i", 0.2348, 0, 0.763], ["Br", "8j", 0.2357, 0.1769, 0.241]], "relaxed_in": "r²SCAN+rVV10", "starting_structure": "a calculated one from the Alexandria database"}, "values": {"mean_charges_e": {"Na": 0.88, "In": 0.7, "Br": -0.85}, "mean_basin_volumes_Å3": {"Na": 9.8, "In": 28.9, "Br": 42.0}}, "ground_state": {"method": "r²SCAN+rVV10", "program": "our DFT code", "energy_above_hull_meV_per_atom": 31, "magnetic_order": "none"}, "run_times": {"this_property": ["Our DFT code, r²SCAN+rVV10 single point with Bader charges (12 atoms, 5×5×5 k-mesh): 13 s on 16 vCPUs (Intel Xeon)."]}}